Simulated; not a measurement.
{"formula": "TlAgCu2F8", "space_group": "I422", "property": "a calculation that gave no result", "of": {"calculation": "magnetocrystalline anisotropy", "settings": {"functional": "r2SCAN", "self-consistent": false}}, "method": {"name": "magnetocrystalline anisotropy, for the crystal as relaxed in r²SCAN+U (U = 3 eV on Cu)", "program": "dft"}, "notes": ["The remaining notes are on the crystal's structure and ground state.", "In our tests on five chlorides and bromides, the gap in r²SCAN with a U was up to 1.5 eV too narrow. We have tested no fluoride, whose gap may be several eV too narrow.", "With spin–orbit coupling a gap in r²SCAN+U is usually too narrow, so it needn't be nearer the real one than the gap without.", "r²SCAN+U can choose the wrong magnetic order, or give one to a crystal that really has none.", "Where Cu is beyond divalent, the gap and the moments can be false: r²SCAN with a U gave both to LaCuO₃, whose films are paramagnetic metals (Wang et al., arXiv:2504.07369, 2025)."], "caution": "The crystal's structure or ground state is in some doubt; see the notes after the results.", "structure": {"cell": {"a": 5.468, "c": 10.247}, "sites": [["Tl", "2a", 0, 0, 0], ["Ag", "2b", 0, 0, 0.5], ["Cu", "4d", 0, 0.5, 0.25], ["F", "16k", 0.1617, 0.3054, 0.1231]], "relaxed_in": "r²SCAN+U (U = 3 eV on Cu)", "starting_structure": "a calculated one, made by putting other elements into a structure from the Materials Project or the Crystallography Open Database and relaxing it with the learned potential PET-OMat"}, "ground_state": {"method": "r²SCAN+U", "program": "dft", "energy_above_hull_meV_per_atom": 5, "magnetic_order": "antiferromagnetic", "kind_of_order_is_decided_in_this_method": false}, "notes_on_the_results": {"notes": ["The anisotropy is not settled, since the spins' response to spin–orbit coupling could not be solved in second variation. Self-consistent runs, which don't need that response, weren't made.", "The remaining notes are on the crystal's structure and ground state.", "The magnetic order is undecided, since the lowest states are too close to rank with confidence."]}, "run_times": {"this_calculation": ["r²SCAN single point with force-theorem magnetic anisotropy, stopped by an error (24 atoms, 75 k-points, spin-polarised): 75 s on 16 vCPUs (Intel Xeon).", "r²SCAN single point (24 atoms, 75 k-points, spin-polarised): 93 s on 4 vCPUs (Intel Xeon).", "pymatgen, Ewald sums of magnetic dipoles: 1 s on 4 vCPUs (Intel Xeon).", "Together these used 26 vCPU-minutes."]}}